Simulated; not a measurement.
{"formula": "MgRh2Si", "space_group": "Fm-3m", "property": "orbital make-up of the electronic states", "method": {"name": "r²SCAN, with Löwdin's projections of the states", "program": "our DFT code", "known_error": "In our tests on 61 crystals, our DFT code and VASP agreed within 0.05 eV on a centre and 1 point on a share nine times in ten, but another choice of orbitals often changes a share by 10 to 60% of itself, and typically moves a centre by 0.1 eV, or by 0.3 for an early metal's d and 0.7 for a metal's p."}, "notes": ["Our DFT code projects the states on free atoms' orbitals, made orthogonal by Löwdin's method, and our own script averages over energy, so counts and shares are approximate.", "A shell's centre is the mean energy of the middle 80% of its filled states, over all its element's atoms, and its marks are the means around their 10% and 90% points. Its count includes its share of the bonds, so a formally empty shell has one too.", "Energies are from the Fermi level, and states are counted down to −12 eV, or −17 for Si 3p. A shell may have gaps between its marks, so its centre is a mean and needn't be a level. Weight in a distant band can pull a mark far out, and the centre too.", "Densities of states are of both spins, and are converged to about 5%, except beside narrow peaks and in dips. Those at the Fermi level are averaged over about 0.1 eV, so beside a steep edge they take in its tail.", "The rest of the states lies in shells that aren't named, such as most elements' outer s, or in no orbital, as between the atoms. Most metals' empty p shells aren't projected on, so their neighbours' counts and shares take in part of that weight."], "values": {"filled_shells": {"Rh 4d": {"electrons_per_atom": 8.6, "centre_eV": -3.52, "lower_mark_eV": -5.8, "upper_mark_eV": -1.9}, "Si 3p": {"electrons_per_atom": 3.0, "centre_eV": -5.15, "lower_mark_eV": -7.0, "upper_mark_eV": -2.0}}, "states_at_the_fermi_level_per_eV_per_atom": 0.24, "mean_states_per_eV_per_atom_in_ranges_from_the_fermi_level": {"−1.5 to 0 eV": 0.2, "−0.3 to 0 eV": 0.19, "0 to 0.3 eV": 0.54, "0 to 1.5 eV": 0.46}, "shares_at_the_fermi_level_percent": {"Rh 4d": 65, "Si 3p": 23, "the rest": 12}, "states_at_the_fermi_level_per_eV_per_atom_of_its_element": {"Rh 4d": 0.31, "Si 3p": 0.22}}, "structure": {"cell": {"a": 5.951}, "sites": [["Mg", "4a", 0, 0, 0], ["Rh", "8c", 0.25, 0.25, 0.25], ["Si", "4b", 0.5, 0.5, 0.5]], "relaxed_in": "r²SCAN", "starting_structure": "a calculated one from the Materials Project"}, "ground_state": {"method": "r²SCAN", "program": "our DFT code", "energy_above_hull_meV_per_atom": 0, "magnetic_order": "none"}, "notes_on_the_results": {"notes": ["Within 1.5 eV of the Fermi level the density of states, per eV and atom and averaged over about 0.1 eV, is highest (0.82) at +0.30 eV. It stays above half of that from +0.12 to +0.88 eV. Within 1.5 eV of the Fermi level it is lowest (0.14) at −0.45 eV."]}, "run_times": {"this_property": ["Our DFT code, r²SCAN single point with density of states (4 atoms, 10×10×10 k-mesh, 19×19×19 k-mesh for the density of states): 8 s on 4 vCPUs (AMD EPYC)."]}}